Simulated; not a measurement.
{"property": "adsorption energy", "adsorbate": "aniline", "adsorbate_name": "aniline", "adsorbate_formula": "C6H7N", "surface": "bare C54-TiSi₂(001)", "series": ["Adsorption of ammonia and the primary amines, RNH2, on bare C54-TiSi₂(001), changing the group R", "Adsorption of substituted benzenes on bare C54-TiSi₂(001), changing the substituent", "Adsorption of aniline on bare silicides and aluminides, changing the compound"], "definition": "The energy of the slab with one adsorbate, less those of the relaxed clean slab and the free adsorbate, so that a negative one means binding. It has no zero-point, thermal or spin–orbit term.", "method": "Plane-wave PAW DFT, with a dipole correction and Gaussian smearing of 0.2 eV, extrapolated to none. r²SCAN+rVV10 relaxed the slabs at a cutoff of 570 eV with a shifted 2×2 mesh, and their energies are single points with a Γ-centred 3×3 mesh. rev-vdW-DF2, vdW-DF2 and optB88-vdW each relaxed the lowest structure and its references again, with no search of its own (so a looser form may be lower in it) and with the slab scaled to its own lattice, at 510 eV (570 for vdW-DF2 and optB88-vdW). The free adsorbate is in a box, at Γ with 0.01 eV of smearing, relaxed from a conformer that the learned potential OrbMol chose. The DFT code's cutoffs are the middle of a smooth edge, and its single points have its search for lower electronic states. The slab's runs have no spin.", "slab": "The slab was cut from the bulk crystal, with 4 atomic layers. The lowest 2 are held at the bulk's places. Its cell has 32 Ti and 64 Si, and one adsorbate on one side, which is 0.64 per nm².", "search": "The learned potential PET-MAD with D3 and another learned potential proposed poses from 240 starts and 64 further moves. DFT took a few steps in 10 trials, and went on to relax 4. The search was for the whole molecule, and didn't look for its reactions, whose products may lie much lower. Starts were put in contact, so a barrier may lie between the gas and a structure here.", "known_errors": "This sort of face wasn't checked against measurements. On others r²SCAN+rVV10 mostly bound small adsorbates too strongly, with mean errors of 23% for atoms, radicals and CO on bare metals, 31% for other molecules there and 41% on bare conducting compounds. Against the RPA on its own structures, on Cu, Ru, Mo and TiN, r²SCAN+rVV10 bound molecules more strongly by 0.42 eV on average (44%, in 38 cases), and atoms and radicals by 0.45 eV (12%, in 17). rev-vdW-DF2 did so by 21% and 13%. In 70 random cases, two searches that were at least as thorough as this one differed by over 0.05 eV in five (by up to 1.2 eV, or about 50%), and in a sixth only one of them found a minimum with the molecule whole. So a lower structure is missed in a few per cent or more. In 25 cases, 1.3 to 2 times the area moved the energy by 0.02 eV on average (1%), and 0.19 at most. On ten metallic faces two more held layers moved CO's and O's energies by 0.06 eV on average (2%), and by 0.13 at most.", "notes": ["This four-layer slab takes a slight (2×1) distortion, which is calculated and not a measured one.", "The energies here count from a higher, metastable form."], "adsorption_energy_eV": {"r²SCAN+rVV10": -1.75, "rev-vdW-DF2": -1.62, "vdW-DF2": null, "optB88-vdW": -1.87}, "why_null": {"vdW-DF2": "The slab doesn't keep its form in that functional, where atoms of the clean one moved by up to 1.3 Å."}, "agreement": "The 3 functionals agree on the sign. They span 0.25 eV, or 14% of r²SCAN+rVV10's value.", "in_r²SCAN+rVV10": {"geometry": {"about": "A bond here is a distance within 0.4 Å of the sum of two covalent radii, or 0.3 Å with H.", "binding": "Its N is bonded to 1 Ti of the surface. Within the slab 2 Si–Si and 2 Si–Ti bonds opened and 1 Si–Ti and 1 Si–Si bonds formed.", "bonds_to_the_surface": {"adsorbate N (which had bonds to 1 C and 2 H) to surface Ti": {"ang": [2.3], "bond_index_ICOBI": [0.31]}}, "height_of_its_lowest_N_over_the_outermost_Si_and_Ti_ang": 2.32, "its_most_changed_bonds_free_and_adsorbed_ang": {"C–N": [[1.39, 1.431]], "N–H": [[1.007, 1.019], [1.007, 1.015]], "C–C": [[1.386, 1.397], [1.399, 1.39], [1.39, 1.395], [1.399, 1.396]]}, "angles_free_and_adsorbed_deg": {"at its bonded N": [[112.3, 115.4, 115.4], [108.4, 112.1, 112.1]]}, "largest_move_in_the_slab_but_for_H_ang": {"Si": 1.23}, "shortest_distance_to_its_periodic_images_ang": 7.17}, "parts_of_the_energy_eV": {"straining_the_slab": 0.19, "straining_the_adsorbate": 0.05, "joining_the_two_in_those_shapes": -1.99}, "rVV10's_term_within_the_whole_eV": -0.48, "bader_charges_e": {"net_on_the_adsorbate's_atoms": -0.04, "at_its_closest_bonds_before_and_after": {"adsorbate N (which had bonds to 1 C and 2 H)": [-1.15, -1.19], "surface Ti": [1.23, 1.34]}}, "dipole_of_the_free_adsorbate_debye": 1.7, "work_function_clean_and_covered_eV": [3.84, 3.36], "d_band_centre_of_the_clean_site_from_the_fermi_level_eV": {"Ti": 0.96}, "other_relaxed_structures": [{"binding": "Its N is bonded to 1 Ti of the surface.", "closest_bonds": ["adsorbate N (which had bonds to 1 C and 2 H) to surface Ti, 2.33 Å"], "energy_from_the_same_zero_eV": -1.62}, {"binding": "Its N is bonded to 1 Ti of the surface; 3 of its C are each bonded to 1 Ti of the surface; 1 of its C is bonded to 1 Si of the surface.", "closest_bonds": ["adsorbate N (which had bonds to 1 C and 2 H) to surface Ti, 2.32 Å", "adsorbate C (which had bonds to 2 C and 1 H) to surface Ti, 2.40 Å"], "energy_from_the_same_zero_eV": -1.44}], "structure": {"about": "In Å, from the slab's nearest atom, with z along the outward normal.", "cell_ang": [[12.547, 0.0, 0.0], [-1.763, 12.492, 0.0], [0.0, 0.0, 27.0]], "adsorbate": ["N 0.50 0.00 2.25", "C 1.66 0.73 2.63", "C 2.92 0.17 2.48", "C 4.06 0.95 2.69", "C 3.94 2.28 3.08", "C 2.67 2.82 3.28", "C 1.54 2.06 3.06", "H -0.34 0.32 2.72", "H 0.60 -1.00 2.42", "H 3.02 -0.86 2.16", "H 5.04 0.49 2.60", "H 4.83 2.88 3.24", "H 2.57 3.86 3.59", "H 0.55 2.50 3.17"], "nearest_atoms_of_the_slab": ["Ti 0.00 0.00 0.00", "Ti 4.65 1.56 0.01", "Si 1.96 -1.54 -0.48", "Si 1.24 -3.49 0.67", "Si 5.21 -1.01 -0.13", "Si 1.93 2.16 -0.22", "Ti 3.83 -3.31 -0.08", "Si -0.63 2.50 -0.14", "Si -1.75 -2.05 0.01", "Si 7.31 0.95 -0.10", "Si -2.73 0.29 -0.06", "Si 3.76 4.17 -0.09", "Si 6.45 3.47 -0.04", "Si 0.46 -1.31 -2.28"]}}, "as_the_other_functionals_relaxed_it": {"rev-vdW-DF2": {"lattice_longer_by_percent": 0.6, "bond_from_its_N_to_Ti_ang": 2.31}, "optB88-vdW": {"lattice_longer_by_percent": 1.0, "bond_from_its_N_to_Ti_ang": 2.32}}, "orbital_levels_from_the_vacuum_eV": {"about": "An empty level within 1.2 eV of the vacuum is left out.", "r²SCAN+rVV10": {"free_adsorbate": {"highest_filled": -5.13}}}, "runs_below": "They are those on the slab with its adsorbate, and any that ran out of memory. The references' had like inputs, and are left out with their warnings. The first steps were stopped after six on purpose, which the DFT code can call a failure.", "run_times": ["relaxations with a learned potential, and not DFT (110 atoms): 48 s on one shared H100.", "search for poses with the learned potential PET-MAD-S 1.6.0 and D3 (110 atoms): 2,161 s on 16 vCPUs (AMD EPYC).", "r²SCAN+rVV10 first steps from several poses in the DFT code, 3 runs (110 atoms): 478 to 1,247 s each on 8 vCPUs (AMD EPYC).", "r²SCAN+rVV10 relaxation, 4 runs (110 atoms): 654 to 744 s each on 8 vCPUs (AMD EPYC).", "r²SCAN+rVV10 single point, 4 runs (110 atoms): 240 to 469 s each on 16 vCPUs (AMD EPYC).", "rev-vdW-DF2 relaxation (110 atoms): 328 s on 8 vCPUs (AMD EPYC).", "rev-vdW-DF2 single point (110 atoms): 68 s on 16 vCPUs (AMD EPYC).", "vdW-DF2 relaxation (110 atoms): 1,246 s on 8 vCPUs (AMD EPYC).", "vdW-DF2 single point (110 atoms): 123 s on 16 vCPUs (AMD EPYC).", "optB88-vdW relaxation (110 atoms): 964 s on 8 vCPUs (AMD EPYC).", "optB88-vdW single point (110 atoms): 118 s on 16 vCPUs (AMD EPYC)."]}